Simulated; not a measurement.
{"formula": "ZnHfCl6", "space_group": "P-31c", "property": "orbital make-up of the electronic states", "method": {"name": "r²SCAN+rVV10, with Löwdin's projections of the states", "program": "our DFT code", "known_error": "In our tests on 61 crystals, our DFT code and VASP agreed within 0.05 eV on a centre and 1 point on a share nine times in ten, but another choice of orbitals often changes a share by 10 to 60% of itself, and typically moves a centre by 0.1 eV, or by 0.3 for an early metal's d and 0.7 for a metal's p."}, "notes": ["Our DFT code projects the states on free atoms' orbitals, made orthogonal by Löwdin's method, and our own script averages over energy, so counts and shares are approximate.", "A shell's centre is the mean energy of the middle 80% of its filled states, over all its element's atoms, and its marks are the means around their 10% and 90% points. Its count includes its share of the bonds, so a formally empty shell has one too.", "In our tests against measurement (in arXiv:1505.05245 and arXiv:2007.11150), r²SCAN put the d states of Zn and Cd 1.6 to 3.2 eV too high.", "Energies are from the valence-band top, and states are counted down to −17 eV. A shell may have gaps between its marks, so its centre is a mean and needn't be a level. Weight in a distant band can pull a mark far out, and the centre too.", "The shares of the highest filled and the lowest empty state are means over any states that are degenerate with them. Those within 0.3 eV can differ, since a flatter band nearby can outweigh that state.", "The rest of the states lies in shells that aren't named, such as most elements' outer s, or in no orbital, as between the atoms. Most metals' empty p shells aren't projected on, so their neighbours' counts and shares take in part of that weight.", "These states are calculated without spin–orbit coupling, which would split Hf 5d.", "The remaining notes are on the crystal's structure and ground state.", "The gap of a halide in r²SCAN+rVV10 is typically 25 to 35% too narrow, by our tests."], "structure": {"cell": {"a": 6.222, "c": 11.717}, "sites": [["Zn", "2a", 0, 0, 0.25], ["Hf", "2c", "1/3", "2/3", 0.25], ["Cl", "12i", 0.0202, 0.3338, 0.1301]], "relaxed_in": "r²SCAN+rVV10", "starting_structure": "a calculated one, made by putting other elements into a structure from the Materials Project or the Crystallography Open Database and relaxing it with the learned potential PET-OMat"}, "values": {"filled_shells": {"Zn 3d": {"electrons_per_atom": 10.0, "centre_eV": -4.8, "lower_mark_eV": -5.0, "upper_mark_eV": -3.8}, "Hf 5d": {"electrons_per_atom": 2.4, "centre_eV": null, "lower_mark_eV": null, "upper_mark_eV": -1.1}, "Cl 3p": {"electrons_per_atom": 5.4, "centre_eV": -1.48, "lower_mark_eV": -3.3, "upper_mark_eV": -0.2}}, "shares_within_0.3_eV_of_the_valence_band_top_percent": {"Cl 3p": 95, "Zn 3d": 4, "the rest": 1}, "shares_within_0.3_eV_of_the_conduction_band_bottom_percent": {"Hf 5d": 68, "Cl 3p": 12, "the rest": 20}, "shares_of_the_highest_filled_state_percent": {"Cl 3p": 95, "Zn 3d": 5}, "shares_of_the_lowest_empty_state_percent": {"Hf 5d": 64, "Cl 3p": 8, "the rest": 28}}, "ground_state": {"method": "r²SCAN+rVV10", "program": "our DFT code", "energy_above_hull_meV_per_atom": 0, "magnetic_order": "none"}, "notes_on_the_results": {"notes": ["Part of Hf 5d lies far down, among the s bands, which pull its lower mark down to −13.7 eV, and can pull its centre too, which comes out at −3.72 eV, so neither is given as a value."]}, "run_times": {"this_property": ["Our DFT code, r²SCAN+rVV10 single point with density of states (16 atoms, 75 k-points, 605-point k-mesh for the density of states): 35 s on 16 vCPUs (Intel Xeon)."]}}